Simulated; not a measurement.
{"formula": "AgAlSe2", "space_group": "P-4m2", "property": "infrared spectrum", "method": {"name": "r²SCAN+rVV10, from the harmonic vibrations at Γ and the Born charges, with the response to a field in r²SCAN", "program": "dft", "known_error": "In our tests of r²SCAN on 200 measured infrared and Raman lines of 41 crystals, half of the frequencies were within 1.6% and nine in ten within 7%, soft ones worst, but no intensity was compared with a measurement."}, "notes": ["By symmetry, the optical modes are A1, seen in Raman spectra alone; and 2B2 + 3E, seen in both Raman and infrared spectra.", "Only a few kinds of bond are examined in naming a mode's motion, so it may also stretch others.", "The lines are at their harmonic, transverse frequencies. Stability away from Γ wasn't calculated. Intensities are areas, averaged over directions and for a mole of the formula as it's written. A relative one has the largest as 100, and is null where symmetry forbids the line. Brackets give the direction of the field that is absorbed. Only the main shares of the kinetic energy are given.", "The remaining notes are on the crystal's structure and ground state.", "r²SCAN+rVV10 puts Cu's and Ag's filled d levels too high, so such a compound's gap is typically 0.6 to 1.1 eV too narrow, and can close."], "structure": {"cell": {"a": 3.921, "c": 6.309}, "sites": [["Ag", "1a", 0, 0, 0], ["Al", "1c", 0.5, 0.5, 0.5], ["Se", "2g", 0, 0.5, 0.2788]], "relaxed_in": "r²SCAN+rVV10", "starting_structure": "a calculated one from the Alexandria database"}, "values": {"infrared_active_lines": 5, "strongest_line_cm-1": 321, "its_intensity_km_per_mol": 681, "total_intensity_km_per_mol": 981, "highest_polar_longitudinal_frequency_cm-1": 421, "lines": [{"frequency_cm-1": 46, "symmetry": "E (⊥ c)", "relative_intensity": 0, "raman_active": true, "kinetic_energy": "Se 44%, Ag 41%, Al 15%"}, {"frequency_cm-1": 144, "symmetry": "B2 (∥ c)", "relative_intensity": 4, "raman_active": true, "kinetic_energy": "Ag 63%, Se 33%"}, {"frequency_cm-1": 145, "symmetry": "E (⊥ c)", "relative_intensity": 8, "raman_active": true, "kinetic_energy": "Se 76%, Ag 22%"}, {"frequency_cm-1": 198, "symmetry": "A1", "relative_intensity": null, "raman_active": true, "kinetic_energy": "Se 100%"}, {"frequency_cm-1": 321, "symmetry": "E (⊥ c)", "relative_intensity": 100, "raman_active": true, "kinetic_energy": "Al 74%, Se 26%", "motion": "stretches Al–Se"}, {"frequency_cm-1": 399, "symmetry": "B2 (∥ c)", "relative_intensity": 31, "raman_active": true, "kinetic_energy": "Al 87%", "motion": "stretches Al–Se"}]}, "ground_state": {"method": "r²SCAN+rVV10", "program": "dft", "energy_above_hull_meV_per_atom": 36, "magnetic_order": "none"}, "notes_on_the_results": {"notes": ["The Born charges, as means over directions and each element's atoms, are 1.12 for Ag, 2.50 for Al and −1.81 for Se. A line's dipole needn't follow from the mean Born charges, since their principal values run from −2.47 to −1.25 for Se.", "The remaining notes are on the crystal's structure and ground state.", "The crystal lies 36 meV per atom above another structure of this formula, a measured one (COD 1509160) in space group I-42d."]}, "run_times": {"this_property": ["r²SCAN+rVV10 finite-difference Γ-point phonons with their ground state (4 atoms, 216 k-points): 18 s on 16 vCPUs (AMD EPYC).", "r²SCAN DFPT permittivity and Born charges with their ground state (4 atoms, 216 k-points, further k-points of its own for the field's response): 30 s on 4 vCPUs (AMD EPYC).", "Together these used 6.8 vCPU-minutes."]}}